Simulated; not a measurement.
{"formula": "CuC2N8·H2O", "space_group": "C2/c", "property": "band gap", "method": {"name": "HSE06, without phonons or spin–orbit coupling", "program": "dft", "known_error": "In our tests on nine magnetic oxides of copper, HSE06's gap was always wider than the measured one, by 1.4 eV on average."}, "notes": ["HSE06's band edges were sought on its k-mesh, at points where the ground state's bands lie at or near their edges, and where its own levels pointed to a narrower gap. So a place that symmetry doesn't fix is usually taken from those bands, and is only rough.", "Excitations within a partly filled d shell can absorb light far below this gap.", "Coordinates of k are in the reciprocal axes of the conventional cell.", "The remaining notes are on the crystal's structure and ground state.", "r²SCAN can choose the wrong magnetic order, or give one to a crystal that really has none."], "structure": {"cell": {"a": 11.21, "b": 7.67, "c": 8.682, "beta": 128.86}, "sites": [["Cu", "4c", 0.25, 0.25, 0], ["C", "8f", 0.0575, 0.068, 0.2359], ["O", "4e", 0, 0.6, 0.25], ["N", "8f", 0.0565, 0.1827, 0.1207], ["N", "8f", 0.1789, 0.0397, 0.8227], ["N", "8f", 0.1802, 0.1411, 0.1393], ["N", "8f", 0.2458, 0.4902, 0.7413], ["H", "8f", 0.0351, 0.4764, 0.6965]], "relaxed_in": "r²SCAN", "starting_structure": "a measured one from the Crystallography Open Database"}, "values": {"band_gap_eV": 4.39, "gap_type": "indirect, but nearly direct", "valence_top_at": "near k = (0.33, 0.33, −0.33)", "conduction_bottom_at": "zone-boundary point k = (0.5, 0.5, −0.5)", "least_direct_gap_eV": 4.4, "least_direct_gap_at": "zone-boundary point k = (0.5, 0.5, −0.5)", "sizes_of_the_largest_moments_within_atomic_spheres_μB": {"Cu": 0.74}}, "ground_state": {"method": "r²SCAN", "program": "dft", "energy_above_hull_meV_per_atom": 340, "band_gap_eV": 1.87, "magnetic_order": "antiferromagnetic"}, "notes_on_the_results": {"notes": ["At their nearest, the two edges' k-points lie 0.18 Å⁻¹ apart."]}, "run_times": {"this_property": ["HSE06 single point with band energies (28 atoms, 3×3×3 k-mesh, bands at 6 k-points, spin-polarised): 54 s on 16 vCPUs (AMD EPYC)."]}}